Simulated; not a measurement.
{"formula": "BaP10", "space_group": "Cmc2_1", "property": "point defect", "of": {"defect": "O on P's site", "site": ["P", "4a", 0, 0.1879, 0.5779]}, "method": {"name": "r²SCAN supercell at one k-point, searched from several starting structures in PBEsol, corrected for its size, and set against HSE06's band edges", "program": "VASP 6.6.1, with our DFT code for the band edges and the permittivity, and pydefect 0.10.1 for the correction", "known_error": "Twenty donors' levels were 0.15 eV from measured ones on average, but the seven deeper than 0.1 eV were 0.4 off and the worst 1.4; formation energies were 0.5 eV off for Schottky and Frenkel pairs, nearly all in halides, and a like calculation of neutral oxygen vacancies was 0.8 eV off."}, "notes": ["O₂ is taken as no richer than at 1000 K and 1 bar, and all else is at 0 K.", "Only the nearest neighbours are listed, so longer bonds may be left out.", "The remaining notes are on the crystal's structure and ground state.", "The gap in r²SCAN is typically 20 to 30% too narrow, by our tests."], "caution": "Some of these results are doubtful; see the notes after them.", "values": {"host_band_gap_eV": 1.95, "stable_charges": [1, -1], "transition_levels": [{"charges": "+1/-1", "above_valence_band_eV": 1.06, "below_conduction_band_eV": 0.88}], "formation_energy_with_fermi_level_at_valence_band_top_eV": {"+1": 0.98, "0": 2.24, "-1": 3.1}, "formation_energy_with_fermi_level_in_mid_gap_eV": 1.95, "growth_for_these_energies": {"favours_the_defect": "most", "chemical_potentials_from_elements_at_0_K_eV": {"O": -3.71, "P": 0.0}, "in_equilibrium_with": ["elemental P", "solid Ba₃(PO₄)₂ from the Materials Project"]}, "capture_of_a_carrier": {"charge_before": 0, "captures": "electron", "zero_phonon_line_eV": 1.09, "relaxation_energy_eV": 0.22, "mean_phonon_energy_meV": 30, "huang_rhys_factor": 7.3, "classical_barrier_to_nonradiative_capture_eV": 0.85, "emission_peak_if_radiative_eV": 0.87, "emission_width_at_300_K_eV": 0.27}}, "structure": {"cell": {"a": 6.485, "b": 12.864, "c": 12.119}, "sites": [["Ba", "4a", 0, 0.1868, 0], ["P", "4a", 0, 0.0682, 0.4482], ["P", "4a", 0, 0.0907, 0.726], ["P", "4a", 0, 0.1879, 0.5779], ["P", "4a", 0, 0.3901, 0.4005], ["P", "4a", 0, 0.4087, 0.2234], ["P", "4a", 0, 0.4471, 0.9404], ["P", "8b", 0.2453, 0.3746, 0.8409], ["P", "8b", 0.2496, 0.0228, 0.1906]], "relaxed_in": "r²SCAN", "starting_structure": "a calculated one from the Materials Project"}, "ground_state": {"method": "r²SCAN", "program": "our DFT code", "energy_above_hull_meV_per_atom": 0, "magnetic_order": "none"}, "notes_on_the_results": {"notes": ["Charges from +1 to −1 were calculated, in a supercell of 66 atoms whose images lie 11.7 Å apart. There, at one mean-value k-point, away from Γ, VASP relaxed 13 defect structures with PBEsol, and then, with r²SCAN, the best at each charge that the defect held. A relaxation stops, often at its first step in the second functional, once it is predicted to gain under 4 meV more in the first or 8 meV in the second, and that gain is counted. One that runs out of steps may have up to 50 meV left. The size correction (after Kumagai and Oba) uses a static permittivity of 10.1 to 14.3 by axis. Of three sites it is on the one that is lowest at a charge of +1, by 1.58 and 1.84 eV in PBEsol. Its other charges were started only there, and on another site its levels may differ. Of the eight sites that P has, only three were calculated.", "Aligned by the mean electrostatic potential, HSE06's valence-band top lies 0.31 eV below r²SCAN's, and its conduction-band bottom 0.15 eV above r²SCAN's, whose gap is 1.49 eV with the supercell's settings. Unless it is said below, a deep level stays put while those edges move, so its depth changes by that edge's shift.", "The level (+1/−1) takes more than one electron at once (negative U), and there the charge 0 lies 0.20 eV higher.", "At a charge of +1, it has 2 P at 1.68 Å, where P had 2 P at 2.19 Å, and lies 0.8 Å off the site. At a charge of −1, it has 1 P at 1.54 Å, where P had 2 P at 2.19 Å (of which 1 P is now 3.26 Å away), and lies 1.0 Å off the site.", "At a charge of 0 the defect can capture an electron from the conduction-band bottom, which frees 1.09 eV. The atoms then move, by 3.5 amu^½ Å in mass-weighted distance, and give 0.22 eV to phonons, so the emission peaks at 0.87 eV. Of that relaxation, 0.05 eV is the correction for the cell's size, mostly for the ions' polarisation beyond it. The motion and its forces are only those within the cell. By the forces that set off that motion, the phonons' mean energy is 30 meV, and so the Huang–Rhys factor is 7.3. That makes the band 0.19 eV wide at half its height in the cold, and 0.27 eV at 300 K. The two states' parabolas cross 0.85 eV up, which is the classical barrier to capture without light. Any error in HSE06's gap passes into these energies. This capture is at the level (0/−1), 0.86 eV above the valence-band top and 1.09 eV below the conduction-band bottom. That isn't among the levels above, since the state at a charge of 0 misses being stable by 0.20 eV where it comes nearest. In that state, with one unpaired electron and 52% of the atoms' spin on one P, it has 1 P at 1.55 Å, where P had 2 P at 2.19 Å (of which 1 P is now 3.10 Å away), and lies 0.9 Å off the site. Stiff modes rule the phonons' mean energy, so the Huang–Rhys factor is a lower bound. In our tests in GaN, this method's emission peaks were 0.15 to 0.9 eV too low."]}, "run_times": {"this_property": ["Our DFT code, r²SCAN single point (22 atoms, 24 k-points): 17 s on 4 vCPUs (Intel Xeon 6975P-C).", "Our DFT code, HSE06 single point with band energies (22 atoms, 75 k-points, bands at 5 k-points): 7.6 min on 32 vCPUs (Intel Xeon).", "Our DFT code, r²SCAN single point with band energies (22 atoms, 75 k-points, bands at 4 k-points): 14 s on 4 vCPUs (AMD EPYC 9R45).", "Our DFT code, r²SCAN DFPT Γ-point phonons, permittivity and Born charges with their ground state (22 atoms, 48 k-points, further k-points of its own for the field's response): 2.4 min on 16 vCPUs (AMD EPYC).", "pydefect, finite-size charge corrections, 14 runs: 2 to 3 s each on 4 vCPUs (AMD EPYC), summing to 38 s.", "Its runs, timed or not, include those on the perfect crystal, and any on an element, but not those behind its hull of competing phases."]}}